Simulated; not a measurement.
{"formula": "Nb14RhSn", "space_group": "Cmmm", "property": "plasma frequency and Fermi velocity", "method": {"name": "r²SCAN", "program": "The DFT code and BoltzTraP2 26.3.1", "known_error": "In our tests on 28 metals, its plasma frequencies missed the measured ones by 13% in the median and were mostly too high, most of all in the magnets Fe and FeSn, at 1.7 and 2.6 times the measured."}, "notes": ["BoltzTraP2 interpolated the bands from 2316 irreducible k-points. The sums over the Fermi surface are at 300 K, without spin–orbit coupling. The plasma frequency is Drude's, unscreened. All electrons are taken to have one mean free path λ, which isn't calculated. Correlations that make electrons heavier are left out."], "values": {"plasma_frequency_eV": 4.24, "rms_fermi_velocity_1e5_m_per_s": 3.62, "resistivity_times_mean_free_path_1e-16_ohm_m2": 10.7, "lowest_plasma_frequency_eV": 3.33, "highest_plasma_frequency_eV": 5.29, "resistivity_times_mean_free_path_along_best_axis_1e-16_ohm_m2": 6.88, "resistivity_times_mean_free_path_along_worst_axis_1e-16_ohm_m2": 17.5}, "structure": {"cell": {"a": 6.783, "b": 9.243, "c": 9.142}, "sites": [["Nb", "2a", 0, 0, 0], ["Nb", "2b", 0.5, 0, 0], ["Nb", "4e", 0.25, 0.25, 0], ["Nb", "4f", 0.25, 0.25, 0.5], ["Nb", "8n", 0, 0.2448, 0.2558], ["Nb", "8o", 0.263, 0, 0.2491], ["Rh", "2c", 0.5, 0, 0.5], ["Sn", "2d", 0, 0, 0.5]], "relaxed_in": "r²SCAN", "starting_structure": "a calculated one from the Alexandria database"}, "ground_state": {"method": "r²SCAN", "program": "dft", "energy_above_hull_meV_per_atom": 51, "magnetic_order": "none"}, "notes_on_the_results": {"notes": ["The plasma frequency is 5.29 eV along a, 3.84 along b and 3.33 along c, with a root mean square of 4.24. On their own k-mesh, these sums have 0.94 states per eV and atom at the Fermi level.", "The resistivity times λ is 6.88 × 10⁻¹⁶ Ω m² along a, 12.7 along b and 17.5 along c, with a harmonic mean of 10.7."]}, "run_times": {"this_property": ["r²SCAN single point with band energies, 12 runs (16 atoms, 144 k-points): from 10 s (bands at 55 k-points) to 99 s (bands at 772 k-points) on 16 vCPUs, summing to 10 min.", "BoltzTraP2, band interpolation and Boltzmann transport, 5 runs (16 atoms, 14 bands): from 3 s (55 irreducible k-points) to 29 s (2,316 irreducible k-points) on 4 vCPUs (Intel Xeon), summing to 45 s.", "Together these used 2.7 vCPU-hours."]}}